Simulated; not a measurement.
{"material": "amorphous Sn₁₃Se₈₇", "family": "infrared chalcogenide glasses", "design": {"base": "Se", "second": "Sn", "second_percent": 13, "third": null, "third_percent": 0, "fourth": null, "fourth_percent": 0}, "nominal_atomic_percent": {"Se": 87.0, "Sn": 13.0}, "method": "One cell of this glass, which learned potentials quenched from the melt and DFT then relaxed. One cell's values scatter about the glass's. The melts were cooled under a load, which was chosen to bring six trial glasses near their measured densities. So fast a quench leaves more disorder than a real glass has, and the composition may really crystallise or unmix. VASP then calculated the cells in r²SCAN+rVV10 at one k-point, without spin. A learned potential proposes how the ions follow a strain or a field, and directions in which it slides are pinned. That can leave one cell's modulus a fifth too high. The moduli are Voigt's averages, an upper bound. Neighbours are counted within 0.4 Å of the sum of their covalent radii but not across four-membered rings, and their means are over the atoms. The mean bond length averages each kind of bond's median. The formation energy is from the elements' crystals and molecules, with no correction. The electrons' responses are plain r²SCAN's. The spectrum is of independent electrons on a finer mesh, with the empty bands raised by HSE06's shift. Tauc's line is fitted where α is 100,000 to 400,000 per cm. The index is at 1550 nm, from that spectrum alone. The index leaves out the defects' absorption, below the Tauc gap or under 0.25 eV in r²SCAN. A nearly gapless cell's index can be a fifth from the others'.", "check_against_measurements": {"summary": "Against measurements on chalcogenide films and glasses, this method's mean error, and its root-mean-square error in a change, were: density 3% low and 4% (32 cases, and 1 with no value); Young's modulus 14% low and 20% (32 cases); index 7% high and 11% (18 cases); dielectric constant κ 4% high and 24% (8 cases, and 2 with no value); Tauc gap 22% low and 29% (27 cases). Over amorphous materials of all sorts, they were 1% high and 2% for 50 bond lengths, and 1% high and 13% for 53 coordination numbers. Between like materials the Tauc gap did no better than predicting no change. There were too few cases to judge dielectric constant κ. No formation energy or thermal conductivity was compared.", "properties": {"density": {"bar": "met", "least_change_taken_as_resolved": "10%"}, "Young's modulus": {"bar": "missed, with an error in a change of 20%, against a bar of 13% and 44% for predicting no change", "least_change_taken_as_resolved": "22%"}, "refractive index": {"bar": "missed, with an error in a change of 11%, against a bar of 3.5% and 22% for predicting no change", "least_change_taken_as_resolved": "13%"}, "mean bond length": {"bar": "missed, with an error in a change of 2.7% among films, against a bar of 2% and 22% for predicting no change", "least_change_taken_as_resolved": "4%"}, "mean coordination number": {"bar": "missed, with an error in a change of 13% (15% among films), against a bar of 10% and 69% for predicting no change", "least_change_taken_as_resolved": "17%"}}, "failed": {"Tauc gap, between like materials": "an error in a change of 29%, against a bar of 9% and 24% for predicting no change"}}, "atoms_in_the_cell": {"Se": 87, "Sn": 13}, "density_g_per_cm3": 4.549, "youngs_modulus_gpa": 15.644, "mean_coordination": 2.26, "mean_bond_length_angstrom": 2.461, "formation_energy_ev_per_atom": -0.057, "bulk_modulus_gpa": 12.694, "shear_modulus_gpa": 6.042, "failures": [], "structure_from_the_learned_potential": {"cubic_cell_side_angstrom": 14.577, "positions_angstrom": {"Se": [[13.734, 13.021, 3.322], [10.981, 6.441, 10.636], [4.908, 9.528, 5.625], [0.619, 7.131, 13.868], [10.716, 6.042, 4.53], [8.512, 3.792, 14.017], [10.065, 8.193, 9.403], [2.396, 4.408, 5.994], [4.795, 10.813, 2.262], [13.067, 8.41, 6.952], [6.3, 7.031, 0.72], [4.995, 3.655, 3.685], [0.507, 6.718, 3.195], [4.826, 10.488, 13.089], [3.722, 3.362, 1.721], [3.669, 7.801, 11.156], [10.761, 14.05, 6.223], [7.817, 0.152, 1.313], [4.39, 13.797, 4.895], [3.947, 6.771, 1.053], [8.89, 5.864, 7.697], [1.391, 10.024, 5.073], [11.436, 8.508, 14.367], [3.063, 3.942, 12.7], [6.174, 14.159, 12.388], [14.519, 13.782, 12.647], [8.857, 10.185, 1.905], [13.71, 6.278, 7.746], [12.042, 6.416, 0.594], [12.408, 9.587, 3.393], [10.978, 2.682, 7.989], [10.2, 0.417, 4.136], [7.292, 1.191, 6.604], [14.516, 1.084, 5.781], [13.724, 2.694, 13.853], [8.181, 12.374, 8.698], [7.226, 5.972, 11.513], [8.919, 6.473, 3.04], [8.035, 4.274, 6.302], [3.791, 1.059, 1.314], [0.241, 3.944, 0.855], [7.361, 3.022, 10.012], [7.458, 10.319, 7.825], [5.502, 11.86, 0.27], [10.902, 12.662, 11.216], [6.184, 3.642, 13.779], [9.53, 10.72, 5.453], [11.086, 3.084, 2.194], [6.405, 13.629, 6.092], [13.001, 4.717, 6.15], [11.391, 10.606, 12.242], [3.561, 3.86, 10.411], [11.548, 11.969, 5.533], [5.992, 9.457, 9.478], [1.456, 13.619, 2.899], [14.066, 6.752, 11.863], [12.749, 1.725, 9.126], [1.806, 12.445, 0.936], [5.263, 6.304, 7.563], [12.819, 12.748, 1.216], [8.911, 7.918, 14.21], [2.597, 11.094, 12.583], [8.146, 9.701, 12.947], [0.434, 13.781, 10.335], [13.758, 10.426, 12.209], [9.049, 13.587, 14.258], [0.444, 9.691, 7.203], [10.528, 12.192, 8.965], [7.509, 0.955, 9.024], [1.474, 10.204, 1.447], [14.478, 3.299, 9.401], [11.045, 3.575, 11.96], [0.101, 2.57, 2.841], [5.689, 4.108, 6.912], [0.925, 1.042, 13.605], [7.009, 2.559, 3.222], [3.522, 11.707, 8.485], [14.373, 8.777, 10.69], [0.331, 13.516, 6.66], [3.348, 1.224, 8.264], [8.423, 11.708, 3.658], [4.287, 0.332, 11.205], [11.291, 1.254, 11.861], [6.516, 8.058, 4.779], [2.963, 8.345, 4.842], [10.943, 2.675, 4.473], [10.958, 0.373, 14.039]], "Sn": [[9.721, 4.249, 9.705], [13.415, 10.179, 1.059], [3.008, 6.49, 13.243], [7.889, 8.339, 10.773], [5.935, 1.148, 14.434], [8.722, 4.108, 1.977], [0.377, 4.541, 4.463], [12.527, 7.116, 3.05], [1.351, 2.541, 7.399], [2.812, 12.844, 10.699], [2.897, 13.646, 6.963], [5.081, 5.92, 10.102], [6.627, 9.03, 2.366]]}}, "structure_relaxed_by_dft": {"cubic_cell_side_angstrom": 14.536, "positions_angstrom": {"Se": [[13.344, 12.997, 2.905], [11.099, 6.353, 10.528], [4.906, 9.611, 5.79], [0.666, 7.007, 13.85], [10.691, 6.093, 4.638], [8.553, 3.854, 14.126], [10.171, 8.214, 9.414], [2.333, 4.422, 5.997], [4.627, 10.733, 2.203], [13.034, 8.585, 6.942], [6.313, 6.934, 0.932], [4.922, 3.533, 3.731], [0.472, 6.706, 3.128], [4.801, 10.491, 13.038], [3.763, 3.302, 1.689], [3.825, 7.71, 11.201], [10.74, 13.972, 6.233], [7.89, 0.165, 1.344], [4.315, 13.745, 4.826], [3.96, 6.808, 1.131], [8.832, 5.93, 7.571], [1.418, 10.204, 5.063], [11.705, 8.04, 13.912], [3.106, 3.885, 12.716], [6.268, 14.134, 12.376], [14.377, 13.749, 12.552], [8.722, 10.389, 1.886], [13.695, 6.469, 7.731], [11.811, 6.009, 0.57], [12.07, 9.394, 3.13], [10.842, 2.624, 7.877], [10.103, 0.445, 4.199], [7.268, 1.103, 6.613], [14.363, 1.079, 5.745], [13.611, 2.835, 13.823], [8.175, 12.384, 8.78], [7.386, 5.917, 11.571], [8.814, 6.511, 3.207], [8.069, 4.151, 6.314], [3.779, 0.992, 1.221], [0.462, 3.851, 0.828], [7.305, 3.089, 9.96], [7.552, 10.289, 7.89], [5.404, 11.877, 0.287], [10.989, 12.684, 11.265], [6.237, 3.647, 13.773], [9.446, 10.682, 5.416], [11.058, 3.16, 2.267], [6.31, 13.543, 6.093], [12.93, 4.888, 6.151], [11.456, 10.612, 12.258], [3.543, 3.874, 10.408], [11.497, 11.872, 5.516], [6.093, 9.439, 9.562], [1.209, 13.406, 2.707], [14.121, 6.586, 11.818], [12.637, 1.719, 9.063], [1.63, 12.211, 0.776], [5.253, 6.218, 7.587], [12.608, 12.537, 0.769], [9.268, 8.055, 14.276], [2.608, 11.061, 12.394], [8.295, 9.691, 12.959], [0.443, 13.788, 10.258], [13.821, 10.297, 12.208], [9.086, 13.64, 14.148], [0.443, 9.884, 7.196], [10.515, 12.277, 9.013], [7.436, 0.978, 9.028], [1.358, 9.938, 1.311], [14.359, 3.302, 9.353], [10.871, 3.614, 11.874], [0.172, 2.537, 2.826], [5.682, 4.049, 6.903], [0.739, 1.03, 13.623], [6.999, 2.514, 3.343], [3.502, 11.699, 8.45], [14.407, 8.628, 10.674], [0.218, 13.449, 6.593], [3.253, 1.18, 8.211], [8.288, 11.812, 3.722], [4.345, 0.394, 11.229], [11.452, 1.334, 11.886], [6.505, 8.18, 4.875], [2.978, 8.507, 4.843], [10.963, 2.664, 4.564], [10.934, 0.596, 14.086]], "Sn": [[9.654, 4.306, 9.557], [13.291, 10.021, 0.98], [3.097, 6.422, 13.257], [8.009, 8.277, 10.789], [5.994, 1.147, 14.436], [8.654, 4.14, 2.138], [0.333, 4.529, 4.44], [12.44, 6.918, 2.946], [1.267, 2.513, 7.352], [2.844, 12.927, 10.627], [2.793, 13.576, 6.866], [5.227, 5.802, 10.132], [6.578, 9.073, 2.427]]}}, "run_times": ["melt and quench on a learned NEP in LAMMPS, and an anneal on PET-MAD-S 1.6, 6 runs (100 atoms): 993 to 1,337 s each on 4 vCPUs (AMD EPYC, Intel Xeon).", "r²SCAN+rVV10 relaxation in VASP, 6 runs (100 atoms): 305 to 1,516 s each on 16 vCPUs (AMD EPYC, Intel Xeon).", "r²SCAN response to a field in VASP, with no result: 118 s on 16 vCPUs (AMD EPYC).", "r²SCAN+rVV10 elastic constants in VASP, 6 runs (100 atoms): 711 to 1,106 s each on 16 vCPUs (AMD EPYC, Intel Xeon).", "HSE06 levels in VASP, 4 runs (100 atoms): 170 to 297 s each on 16 vCPUs (AMD EPYC, Intel Xeon).", "r²SCAN optical spectrum in VASP, 4 runs (100 atoms): 382 to 785 s each on 16 vCPUs (AMD EPYC).", "r²SCAN response to a field in VASP, 3 runs (100 atoms): 1,708 to 2,607 s each on 16 vCPUs (AMD EPYC).", "r²SCAN+rVV10 force constants in VASP, 3 runs (100 atoms): 370 to 647 s each on 16 vCPUs (AMD EPYC)."]}